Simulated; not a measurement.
{"material": "amorphous Ta₅₈Y₃₁Hf₁₁ oxide", "family": "amorphous high-κ oxides", "design": {"base": "Ta", "second": "Hf", "second_percent": 11, "third": "Y", "third_percent": 31, "fourth": null, "fourth_percent": 0, "nitrogen": 0}, "nominal_atomic_percent": {"Hf": 3.51, "O": 68.1, "Ta": 18.5, "Y": 9.89}, "method": "One cell of this glass, which learned potentials quenched from the melt and DFT then relaxed. One cell's values scatter about the glass's. Springs kept the hot anions from pairing. So fast a quench leaves more disorder than a real glass has, and the composition may really crystallise or unmix. VASP then calculated the cells in r²SCAN+rVV10 at one k-point, without spin. A cell counts as relaxed if no force is over 0.15 eV/Å. A learned potential proposes how the ions follow a strain or a field, and directions in which it slides are pinned. That can leave one cell's modulus a fifth too high. The moduli are Voigt's averages, an upper bound. Neighbours are counted within 1.32 times the cation's usual distance to its three nearest anions, and their means are over the cations. The mean bond length averages each kind of bond's median. The formation energy is from the elements' crystals and molecules, whose runs had their own cutoff and k-meshes, with no correction. The electrons' responses are plain r²SCAN's. The spectrum is of independent electrons on a finer mesh, with the empty bands raised by HSE06's shift. Tauc's line is fitted where α is 30,000 to 200,000 per cm, and no gap is given where it ends well below the cells' lowest transitions. The index is at 633 nm, from ε∞ in a finite field, with that spectrum's dispersion.", "check_against_measurements": {"summary": "Against measurements on dense films and bulk glasses of oxides and oxynitrides, this method's mean error, and its root-mean-square error in a change, were: density 1% low and 5% (45 cases); Young's modulus 18% low and 21% (29 cases); index 1% high and 3% (34 cases); dielectric constant κ 3% low and 37% (76 cases); Tauc gap 13% low and 23% (31 cases, and 1 with no value). Over amorphous materials of all sorts, they were 1% high and 2% for 50 bond lengths, and 1% high and 13% for 53 coordination numbers. No formation energy or thermal conductivity was compared.", "properties": {"density": {"bar": "met", "least_change_taken_as_resolved": "12%"}, "Young's modulus": {"bar": "missed, with an error in a change of 21% (23% among films), against a bar of 11% and 64% for predicting no change", "least_change_taken_as_resolved": "26%"}, "refractive index": {"bar": "missed, with an error in a change of 4.1% among films, against a bar of 3.5% and 19% for predicting no change", "least_change_taken_as_resolved": "7%"}, "dielectric constant κ": {"bar": "missed, with an error in a change of 37% (45% among films), against a bar of 15% and 90% for predicting no change", "least_change_taken_as_resolved": "57%"}, "Tauc gap": {"bar": "missed, with an error in a change of 23%, against a bar of 9% and 39% for predicting no change", "least_change_taken_as_resolved": "26%"}, "mean bond length": {"bar": "missed, with an error in a change of 2.7% among films, against a bar of 2% and 22% for predicting no change", "least_change_taken_as_resolved": "4%"}, "mean coordination number": {"bar": "missed, with an error in a change of 13% (15% among films), against a bar of 10% and 69% for predicting no change", "least_change_taken_as_resolved": "17%"}}}, "atoms_in_the_cell": {"Hf": 4, "O": 69, "Ta": 19, "Y": 9}, "density_g_per_cm3": 7.41, "youngs_modulus_gpa": 109.271, "mean_coordination": 6.094, "mean_bond_length_angstrom": 2.093, "formation_energy_ev_per_atom": -3.346, "static_dielectric_constant": 18.014, "refractive_index": 2.074, "tauc_gap_ev": 4.74, "bulk_modulus_gpa": 100.796, "shear_modulus_gpa": 41.412, "electronic_dielectric_constant": 4.146, "hse06_gap_between_levels_at_gamma_ev": 4.732, "failures": [], "structure_from_the_learned_potential": {"cubic_cell_side_angstrom": 11.082, "positions_angstrom": {"Hf": [[3.704, 8.512, 4.738], [9.712, 10.795, 2.763], [1.505, 4.433, 7.892], [4.226, 2.449, 1.239]], "O": [[7.455, 9.178, 9.981], [7.643, 5.631, 6.244], [7.718, 6.376, 0.614], [4.636, 3.598, 2.952], [9.856, 6.542, 2.97], [8.124, 8.436, 7.639], [7.137, 5.361, 3.425], [8.226, 1.896, 7.513], [5.594, 0.882, 0.648], [0.705, 6.371, 8.484], [5.486, 8.086, 5.594], [10.32, 6.947, 5.703], [6.549, 0.344, 9.265], [7.484, 3.161, 5.443], [9.54, 1.757, 3.114], [9.967, 8.049, 10.259], [9.792, 4.365, 4.782], [2.492, 9.95, 3.533], [4.862, 1.959, 5.283], [6.807, 8.918, 1.381], [7.958, 10.695, 3.631], [1.387, 5.335, 6.16], [3.053, 2.843, 7.908], [1.736, 3.534, 9.842], [7.889, 7.716, 4.793], [3.673, 1.098, 2.777], [0.812, 9.038, 7.074], [1.819, 7.701, 4.864], [0.901, 8.397, 0.828], [10.279, 0.943, 5.508], [1.979, 1.278, 4.934], [9.539, 10.915, 8.825], [2.746, 6.953, 10.506], [1.859, 0.379, 7.759], [3.505, 9.49, 0.884], [10.795, 9.59, 3.916], [2.428, 6.566, 2.19], [1.87, 4.094, 3.872], [2.72, 1.224, 0.457], [8.264, 2.181, 10.703], [9.522, 0.58, 0.866], [0.712, 10.907, 1.681], [4.993, 5.889, 1.604], [5.573, 4.191, 7.037], [9.118, 4.243, 8.198], [5.81, 6.857, 7.949], [0.393, 5.78, 0.278], [10.464, 3.236, 10.756], [0.359, 2.977, 7.229], [2.867, 7.702, 7.478], [3.356, 5.358, 8.076], [8.372, 3.883, 1.662], [2.797, 3.961, 1.182], [9.443, 9.13, 1.476], [4.496, 8.135, 2.88], [7.305, 10.637, 6.597], [6.026, 3.458, 0.698], [0.691, 1.066, 9.886], [5.084, 7.701, 10.744], [3.193, 10.096, 6.089], [0.211, 3.162, 1.952], [4.407, 8.968, 8.737], [1.422, 9.125, 9.505], [4.98, 10.29, 4.324], [6.518, 3.291, 8.982], [4.346, 2.49, 10.049], [4.927, 5.305, 9.87], [4.113, 5.774, 4.481], [3.531, 11.015, 9.438]], "Ta": [[0.978, 4.041, 0.443], [0.914, 7.152, 6.54], [3.201, 4.97, 3.076], [9.042, 5.999, 4.523], [6.825, 5.032, 1.595], [2.539, 10.839, 1.816], [6.997, 7.413, 6.553], [3.776, 0.647, 4.734], [4.59, 3.932, 8.655], [0.736, 7.411, 10.305], [8.214, 8.226, 0.353], [4.2, 6.984, 8.963], [2.444, 1.483, 9.316], [6.503, 1.941, 10.378], [2.656, 9.68, 8.071], [7.886, 10.274, 8.291], [7.62, 3.694, 7.319], [3.925, 7.426, 1.161], [9.557, 2.473, 1.298]], "Y": [[0.293, 2.883, 4.926], [0.486, 7.83, 2.91], [5.639, 4.129, 4.861], [8.154, 1.109, 5.311], [10.838, 10.318, 10.726], [6.601, 9.038, 3.583], [5.307, 9.947, 10.585], [0.779, 10.606, 5.561], [10.037, 2.195, 8.748]]}}, "structure_relaxed_by_dft": {"cubic_cell_side_angstrom": 11.072, "positions_angstrom": {"Hf": [[3.728, 8.5, 4.76], [9.682, 10.76, 2.703], [1.484, 4.471, 8.029], [4.218, 2.433, 1.254]], "O": [[7.427, 9.148, 9.935], [7.68, 5.617, 6.223], [7.649, 6.352, 0.598], [4.687, 3.606, 2.93], [9.83, 6.554, 2.896], [8.159, 8.425, 7.627], [7.133, 5.392, 3.413], [8.229, 1.896, 7.486], [5.57, 0.86, 0.651], [0.719, 6.407, 8.484], [5.524, 8.09, 5.579], [10.355, 6.915, 5.615], [6.538, 0.334, 9.233], [7.502, 3.184, 5.421], [9.319, 1.703, 3.061], [9.936, 8.0, 10.26], [9.827, 4.359, 4.727], [2.478, 9.913, 3.542], [4.915, 1.956, 5.272], [6.768, 8.919, 1.347], [7.977, 10.616, 3.667], [1.323, 5.216, 6.211], [3.031, 2.85, 7.923], [1.774, 3.501, 9.918], [7.926, 7.7, 4.783], [3.641, 1.095, 2.786], [0.82, 9.003, 7.003], [1.861, 7.621, 4.836], [0.889, 8.415, 0.836], [10.339, 1.102, 5.502], [2.027, 1.324, 4.967], [9.539, 10.894, 8.813], [2.745, 6.984, 10.481], [1.811, 0.37, 7.755], [3.503, 9.479, 0.886], [10.784, 9.628, 3.92], [2.411, 6.572, 2.163], [1.882, 4.144, 3.828], [2.718, 1.206, 0.464], [8.23, 2.187, 10.697], [9.539, 0.581, 0.799], [0.686, 10.909, 1.711], [4.932, 5.863, 1.603], [5.577, 4.221, 7.022], [9.069, 4.261, 8.246], [5.822, 6.873, 7.931], [0.429, 5.765, 0.289], [10.443, 3.272, 10.761], [0.37, 2.969, 7.42], [2.897, 7.692, 7.417], [3.341, 5.363, 8.09], [8.31, 3.884, 1.654], [2.798, 3.938, 1.218], [9.401, 9.124, 1.439], [4.484, 8.107, 2.887], [7.357, 10.626, 6.547], [5.992, 3.432, 0.669], [0.669, 1.067, 9.909], [5.087, 7.682, 10.731], [3.215, 10.107, 6.091], [0.178, 3.083, 1.985], [4.386, 8.96, 8.727], [1.393, 9.104, 9.468], [4.968, 10.268, 4.278], [6.489, 3.246, 8.946], [4.348, 2.47, 10.041], [4.939, 5.292, 9.857], [4.139, 5.777, 4.486], [3.52, 11.006, 9.405]], "Ta": [[0.965, 4.004, 0.513], [0.936, 7.123, 6.487], [3.243, 5.006, 3.044], [9.017, 5.969, 4.439], [6.765, 5.011, 1.582], [2.518, 10.817, 1.834], [7.037, 7.4, 6.537], [3.799, 0.642, 4.747], [4.586, 3.916, 8.64], [0.726, 7.391, 10.314], [8.173, 8.193, 0.318], [4.215, 6.978, 8.949], [2.41, 1.481, 9.318], [6.465, 1.919, 10.363], [2.633, 9.667, 8.053], [7.889, 10.272, 8.258], [7.614, 3.7, 7.311], [3.904, 7.448, 1.152], [9.5, 2.463, 1.3]], "Y": [[0.45, 3.045, 5.153], [0.495, 7.847, 2.942], [5.655, 4.13, 4.848], [8.215, 1.152, 5.248], [10.823, 10.282, 10.704], [6.604, 9.007, 3.574], [5.298, 9.935, 10.566], [0.76, 10.672, 5.564], [9.973, 2.186, 8.821]]}}, "run_times": ["melt and quench on the learned potential PET-MAD-S 1.6 (with VASP's single points, to correct its pressure), 6 runs (97 to 101 atoms): 4,431 to 4,892 s each on 4 vCPUs (Intel Xeon).", "r²SCAN+rVV10 relaxation in VASP, 6 runs (97 to 101 atoms): 411 to 1,530 s each on 16 vCPUs (AMD EPYC, Intel Xeon).", "r²SCAN response to a field in VASP, 4 runs (97 to 101 atoms): 1,668 to 2,506 s each on 16 vCPUs (AMD EPYC).", "r²SCAN+rVV10 force constants in VASP, 4 runs (97 to 101 atoms): 524 to 927 s each on 16 vCPUs (AMD EPYC).", "r²SCAN+rVV10 elastic constants in VASP, 6 runs (97 to 101 atoms): 835 to 3,334 s each on 16 vCPUs (AMD EPYC, Intel Xeon).", "HSE06 levels in VASP, 4 runs (97 to 101 atoms): 295 to 432 s each on 16 vCPUs (AMD EPYC).", "r²SCAN optical spectrum in VASP, 4 runs (97 to 101 atoms): 516 to 1,090 s each on 16 vCPUs (AMD EPYC, Intel Xeon)."]}